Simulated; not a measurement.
{"formula": "CrTiIrO6", "space_group": "P4_2nm", "property": "Bader charges", "method": {"name": "r²SCAN+U (U = 1 eV on Cr and 1.4 eV on Ti), with Bader's analysis of the density", "program": "our DFT code", "known_error": "In our tests on over 100 crystals, our DFT code's and VASP's mean charges of an element differed by 0.01 e in the median, and by about 0.3 e at most, in perchlorates, where our DFT code's match a calculation with all the electrons."}, "notes": ["A Bader charge is not an oxidation state: in a salt it's usually smaller, and in an alloy it also counts how the atoms share the space.", "Our own script averages the atoms' charges, and gives any maximum of the density on a bond between two like atoms of a non-metal or metalloid to those atoms.", "The values leave out spin–orbit coupling.", "The remaining notes are on the crystal's structure and ground state.", "The ground state's two gaps alone don't show whether spin–orbit coupling has inverted the bands.", "The magnetic orders were compared without spin–orbit coupling, which is strong on Ir, and can change which is lowest.", "r²SCAN+U can choose the wrong magnetic order, or give one to a crystal that really has none."], "caution": "The crystal's structure or ground state is in some doubt; see the notes after the results.", "values": {"mean_charges_e": {"Cr": 1.97, "Ti": 2.41, "Ir": 2.06, "O": -1.07}, "mean_basin_volumes_Å3": {"Cr": 7.4, "Ti": 6.8, "Ir": 11.4, "O": 11.3}}, "structure": {"cell": {"a": 4.54, "c": 9.039}, "sites": [["Cr", "2a", 0, 0, 0], ["Ti", "2a", 0, 0, 0.3332], ["Ir", "2a", 0, 0, 0.6645], ["O", "4c", 0.1975, 0.1975, 0.4954], ["O", "4c", 0.1937, 0.1937, 0.8331], ["O", "4c", 0.1981, 0.1981, 0.1653]], "relaxed_in": "r²SCAN+U (U = 1 eV on Cr and 1.4 eV on Ti)", "starting_structure": "a calculated one from the Alexandria database"}, "ground_state": {"method": "r²SCAN+U", "program": "our DFT code", "energy_above_hull_meV_per_atom": 40, "magnetic_order": "ferrimagnetic"}, "notes_on_the_results": {"notes": ["The remaining notes are on the crystal's structure and ground state.", "The crystal has moments on Ir, which has no U, and in our tests on such compounds so narrow a gap in r²SCAN+U was typically a seventh of HSE06's."]}, "run_times": {"this_property": ["Our DFT code, r²SCAN+U single point with Bader charges (18 atoms, 512 k-points, spin-polarised): 51 s on 16 vCPUs (AMD EPYC)."]}}